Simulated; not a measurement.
{"formula": "LiSr3As2H", "space_group": "Pnma", "property": "band gap", "method": {"name": "HSE06, without phonons or spin–orbit coupling, but for the values that name the coupling", "program": "dft", "known_error": "In our tests on 150 semiconductors to which it gave 1 to 4 eV, HSE06 missed the measured gap by 0.3 eV on average, and was up to about 1 eV too narrow in ionic ones."}, "notes": ["Coordinates of k are in the reciprocal axes of the conventional cell."], "values": {"band_gap_eV": 2.13, "gap_type": "indirect", "valence_top_at": "Γ", "conduction_bottom_at": "zone-boundary point k = (0, 0.5, 0.5)", "least_direct_gap_eV": 2.26, "least_direct_gap_at": "Γ", "band_gap_with_spin_orbit_eV": 2.11}, "structure": {"cell": {"a": 12.055, "b": 4.473, "c": 12.619}, "sites": [["Li", "4c", 0.1349, 0.25, 0.1431], ["Sr", "4c", 0.0624, 0.25, 0.3787], ["Sr", "4c", 0.2055, 0.25, 0.702], ["Sr", "4c", 0.3687, 0.25, 0.4399], ["As", "4c", 0.3127, 0.25, 0.0153], ["As", "4c", 0.4751, 0.25, 0.6759], ["H", "4c", 0.2385, 0.25, 0.2763]], "relaxed_in": "r²SCAN", "starting_structure": "a calculated one from the Materials Project"}, "ground_state": {"method": "r²SCAN", "program": "dft", "energy_above_hull_meV_per_atom": 0, "band_gap_eV": 1.82, "magnetic_order": "none"}, "notes_on_the_results": {"notes": ["The gap with spin–orbit coupling is HSE06's, less the 0.02 eV that the coupling takes from the gap in r²SCAN on this structure."]}, "run_times": {"this_property": ["HSE06 single point with band energies (28 atoms, 12 k-points, bands at 6 k-points): 42 s on 32 vCPUs (AMD EPYC).", "r²SCAN+SOC single point with band energies (28 atoms, 12 k-points, with a search for the band edges over many further k-points): 49 s on 16 vCPUs (AMD EPYC).", "Together these used 35 vCPU-minutes.", "Of these, the runs added for a study of the band edges with spin–orbit coupling (methods run: r²SCAN+SOC) used 13 vCPU-minutes.", "A calculation may also rest on runs that weren't added for it."]}}